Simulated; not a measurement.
{"formula": "MgScGaO4", "space_group": "Imma", "property": "point defect", "of": {"defect": "Zn on Ga's site"}, "method": {"name": "HSE06 supercell at one k-point, with the atoms held where r²SCAN left them after a search in PBEsol, and corrected for its size", "program": "VASP 6.6.1, with our DFT code for the band gap and the permittivities, and pydefect 0.10.1 for the correction", "known_error": "Only two deep acceptors' levels were checked, which were 0.06 and 0.13 eV deeper than measured; it binds localised holes less deeply than our study in r²SCAN, by up to 2 eV in the widest gaps."}, "notes": ["Charges from +1 to −1 were calculated, in a supercell of 84 atoms whose images lie 10.3 Å apart. There, at one mean-value k-point, away from Γ, VASP relaxed eight defect structures with PBEsol, and then, with r²SCAN, the best at each charge that the defect held. A relaxation stops, often at its first step in the second functional, once it is predicted to gain under 4 meV more in the first or 8 meV in the second, and that gain is counted. One that runs out of steps may have up to 50 meV left. The size correction (after Kumagai and Oba) uses a static permittivity of 11.2 to 12.2 by axis.", "Only the nearest neighbours are listed, so longer bonds may be left out.", "The remaining notes are on the crystal's structure and ground state.", "The gap in r²SCAN is typically 20 to 30% too narrow, by our tests."], "caution": "Some of these results are doubtful; see the notes after them.", "structure": {"cell": {"a": 5.943, "b": 6.068, "c": 8.454}, "sites": [["Mg", "4c", 0.25, 0.25, 0.25], ["Sc", "4a", 0, 0, 0], ["Ga", "4e", 0, 0.25, 0.6293], ["O", "8h", 0, 0.007, 0.2468], ["O", "8i", 0.2435, 0.25, 0.0031]], "relaxed_in": "r²SCAN", "starting_structure": "a calculated one from the Alexandria database"}, "values": {"host_band_gap_eV": 4.78, "stable_charges": [0, -1], "further_charges_may_be_stable": true, "transition_levels": [{"charges": "0/-1", "above_valence_band_eV": null, "below_conduction_band_eV": null}]}, "ground_state": {"method": "r²SCAN", "program": "our DFT code", "energy_above_hull_meV_per_atom": 36, "magnetic_order": "none"}, "notes_on_the_results": {"notes": ["VASP then ran HSE06 on two of the defect's structures and on the perfect cell, with the atoms held. Those are the states that were stable in r²SCAN or might become so, and the hybrid hasn't tested any other charge. The valence-band top is the perfect cell's highest level, moved by r²SCAN's step from its k-point to the true top, and the gap of 4.8 eV is HSE06's by our DFT code.", "As the Fermi level rises through the gap, the defect's charge goes from 0 to −1. (0/−1) isn't settled: at a charge of 0, the study in r²SCAN, with self-interaction taken out, traps its hole, and the hybrid binds it less than that study does, and by under 0.6 eV if at all, on a structure from that study. It isn't known whether the defect can turn positive.", "Counting from the valence-band top, the study from r²SCAN's energies, in the same gap, has (0/−1) at 0.75 eV. That study's energy at a charge of 0 isn't plain r²SCAN's, whose self-interaction tends to spread a carrier. The trapped hole's energy is taken from its orbital, as calculated in the same structure without that carrier.", "At a charge of −1, it has 4 O at 1.99 Å, where Ga had 4 O at 1.88 Å.", "With self-interaction taken out, the study in r²SCAN traps a hole 0.75 eV from the valence-band top, at a charge of 0. Methods can differ by half an eV or more on such a carrier, even on one structure.", "These further numbers aren't settled. A state at a charge of 0 isn't counted, since a carrier is bound less than in r²SCAN with its self-interaction taken out. If it is counted, then by HSE06's own states, at 0 and −1, (0/−1) lies 0.32 eV above the valence-band top.", "No starting structure put a second hole into the first one's distortion, so a state with two may lie lower than any here, which would deepen its level or add one.", "HSE06 often makes so wide a gap too narrow, by a few tenths of an eV or, in the widest, by over 2 eV, so levels may lie further from one edge or both than is given, and one just inside the true gap may be missed."]}, "run_times": {"this_property": ["Our DFT code, r²SCAN single point (14 atoms, 4×4×4 k-mesh): 8 s on 4 vCPUs (Intel Xeon).", "Our DFT code, HSE06 single point with band energies (14 atoms, 45 k-points, bands at 2 k-points): 18 s on 16 vCPUs (AMD EPYC).", "Our DFT code, r²SCAN single point with band energies (14 atoms, 5×5×5 k-mesh, bands at 4 k-points): 10 s on 4 vCPUs (Intel Xeon).", "Our DFT code, r²SCAN DFPT Γ-point phonons, permittivity and Born charges with their ground state (14 atoms, 4×4×4 k-mesh, further k-points of its own for the field's response): 21 s on 16 vCPUs (AMD EPYC).", "pydefect, finite-size charge corrections, 11 runs: 1 to 4 s each on 4 vCPUs (AMD EPYC), summing to 22 s.", "Its runs, timed or not, include those on the perfect crystal, and the semilocal search for the defect's structures."]}}